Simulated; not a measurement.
{"formula": "YCoIn5", "space_group": "P4/mmm", "property": "surface energy and work function", "of": {"face": "(1 0 0)", "termination": "half a plane of In, with YCoIn2 at 2.27 Å beneath it as cut"}, "method": {"name": "r²SCAN on a slab", "program": "dft", "known_error": "In our r²SCAN tests, work functions were 0.2 eV too low on average and up to 0.7 (37 faces of 16 crystals), and five elements' mean surface energies within 21% of measurement; compounds' are untested."}, "notes": ["The slab has no spin, so any moment that Co would take up at the face is left out.", "The surface stress is rough: in our test on one face of a metal, it went from 0.8 to 1.9 N/m with the mesh and the thickness.", "The cut leaves half of one plane on each side, and a face that ends in a whole plane can have very different values.", "The cut breaks 20.7 In–In (2.86 to 3.23 Å), 11.8 Y–In (3.21 to 3.23 Å) and 5.9 Co–In (2.69 Å) bonds per nm², for the two new faces together.", "The slab is bare and stoichiometric. A learned potential (PET-OMat) chose its cut and starting positions, from which r²SCAN relaxed it. A reconstruction may have been missed, and no other thickness was tried.", "The remaining notes are on the crystal's structure and ground state.", "r²SCAN puts the magnetic metals Cr, Fe and Co too low in energy beside many of their compounds, so one that has been made can seem unstable, most of all where that element is among its competing phases."], "values": {"surface_energy_J_per_m2": 1.03, "work_function_eV": 4.22, "tensile_surface_stress_averaged_over_directions_N_per_m": 1.9, "outer_atoms_move_out_from_slab_middle_A": {"In": {"least": -0.04, "greatest": 0.07}}}, "structure": {"cell": {"a": 4.545, "c": 7.454}, "sites": [["Y", "1a", 0, 0, 0], ["Co", "1b", 0, 0, 0.5], ["In", "1c", 0.5, 0.5, 0], ["In", "4i", 0, 0.5, 0.3078]], "relaxed_in": "r²SCAN", "starting_structure": "a calculated one from the Materials Project", "slab": {"atoms": 42, "thickness_A": 13.6, "surface_cell": {"a": 4.54, "b": 14.91, "gamma": 90.0}}}, "ground_state": {"method": "r²SCAN", "program": "dft", "energy_above_hull_meV_per_atom": 1, "magnetic_order": "none"}, "notes_on_the_results": {"notes": ["Another cut of this face gives 0.97 J/m², as the mean of its two sides."]}, "run_times": {"this_property": ["The learned potential PET-OMat, first guess at the structure, which DFT may not use (7 atoms): 8 s on 4 vCPUs (Intel Xeon).", "The learned potential PET-OMat, screening and relaxations of candidate slabs, 3 runs (at most 112 atoms): from 40 s (1 face) to 3.7 min (13 faces) on 16 vCPUs (Intel Xeon), summing to 5.0 min.", "r²SCAN relaxation in a fixed cell, 4 runs (cell with vacuum): from 12 s (14 atoms, 64 k-points, 4 steps) to 82 s (42 atoms, 24 k-points, 5 steps) on 16 vCPUs (AMD EPYC), summing to 2.8 min.", "r²SCAN single point, 4 runs: from 26 s (14 atoms, 720 k-points) to 73 s (42 atoms, 48 k-points, cell with vacuum) on 16 vCPUs (AMD EPYC), summing to 3.1 min.", "r²SCAN single point, 4 runs: from 27 s (7 atoms, 1,296 k-points) to 45 s (14 atoms, 144 k-points, cell with vacuum) on 4 vCPUs (AMD EPYC), summing to 2.6 min.", "Together these used 3.1 vCPU-hours.", "These runs were for 4 cuts of its faces together."]}}